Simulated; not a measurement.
{"formula": "CsAg2VO4", "space_group": "I-42m", "property": "refractive index and optical absorption", "method": {"name": "r²SCAN by independent particles, moved to HSE06's gap, without excitons, local fields, phonons or spin–orbit coupling", "program": "dft", "known_error": "In our tests on 54 crystals with direct gaps over 1.2 eV, it missed the refractive index measured below the gap by 3% on average, while Abbe numbers were about a quarter too high, and absorption near the edge was often only half the measured."}, "notes": ["The onsets share the error of HSE06's gap. In our tests on 25 oxides of early transition metals to which it gave 2 to 4 eV, HSE06 missed the measured gap, mostly an edge of absorption, by 0.4 eV on average, and was usually too wide.", "Coordinates of k are in the reciprocal axes of the conventional cell.", "The remaining notes are on the crystal's structure and ground state.", "r²SCAN puts Cu's and Ag's filled d levels too high, so such a compound's gap is typically 0.8 to 1.5 eV too narrow, and can close."], "structure": {"cell": {"a": 5.886, "c": 7.709}, "sites": [["Cs", "2a", 0, 0, 0], ["Ag", "4d", 0, 0.5, 0.25], ["V", "2b", 0, 0, 0.5], ["O", "8i", 0.1671, 0.1671, 0.3677]], "relaxed_in": "r²SCAN", "starting_structure": "a calculated one from the Alexandria database"}, "values": {"refractive_index_at_long_wavelengths": 2.06, "electronic_permittivity": 4.23, "refractive_index_at_589_nm": 2.13, "refractive_index_at_589_nm_by_polarisation": {"across c": 2.12, "along c": 2.14}, "birefringence_at_long_wavelengths": 0.006, "birefringence_at_589_nm": 0.018, "abbe_number": 18, "onset_of_direct_absorption_at_1_per_μm_eV": 3.17, "onset_above_band_gap_eV": 0.14, "onset_of_direct_absorption_at_10_per_μm_eV": 3.99, "direct_absorption_at_589_nm_per_μm": 0, "efficiency_of_an_ideal_solar_cell_0.5_μm_thick_by_direct_absorption_percent": 2.7}, "ground_state": {"method": "r²SCAN", "program": "dft", "energy_above_hull_meV_per_atom": 36, "magnetic_order": "none"}, "notes_on_the_results": {"notes": ["Every transition is moved up by 1.13 eV, which makes the least direct gap 3.14 eV, as in HSE06. The band gap in HSE06 is 3.02 eV, and without phonons nothing is absorbed between the two.", "The transition across r²SCAN's least direct gap, at the zone-boundary point k = (0, 0, 1), is weak: its Kane energy 2|p|²/m is 0.50 eV, as a mean over polarisations (0.00 across c and 1.5 along c). The first transition at that point whose mean Kane energy is 1 eV or more lies 2.91 eV higher.", "Some polarisation reaches 1 per μm at 3.14 eV, and at 3.70 eV all of them do, a spread of 0.57 eV. By axis, it is first reached at 3.70 eV across c and 3.14 eV along c.", "Up to 10 eV, the mean ε₂, smoothed by 0.1 eV, has 6 peaks, of which the lowest in energy and the most prominent are 2.8 at 4.7 eV, 5.2 at 6.0 eV, 4.4 at 8.3 eV and 4.5 at 9.0 eV.", "Sunlight (AM1.5G) offers 1.7 mA/cm² above the band gap of 3.02 eV, of which a film 500 nm thick on a mirror, with no reflection at its front, absorbs 1.1 by direct transitions. With only the radiative loss of a perfect absorber with that gap, a film's efficiency would be 2.7%."]}, "run_times": {"this_property": ["HSE06 single point with band energies (8 atoms, 75 k-points, bands at 4 k-points): 19 s on 16 vCPUs (Intel Xeon).", "r²SCAN single point with independent-particle optics (8 atoms, 5×5×5 k-mesh, 75 bands, k·p interpolation between the k-points): 48 s on 4 vCPUs (Intel Xeon).", "r²SCAN single point with independent-particle optics (8 atoms, 5×5×5 k-mesh, 1 k-point for the optics, 18 empty bands): 16 s on 4 vCPUs (Intel Xeon).", "Together these used 9.3 vCPU-minutes."]}}